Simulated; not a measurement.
{"formula": "LaErO3", "space_group": "Pnma", "property": "band gap", "method": {"name": "HSE06, without phonons or spin–orbit coupling", "program": "our DFT code"}, "notes": ["HSE06's band edges were sought on its k-mesh, at points where the ground state's bands lie at or near their edges, and where its own levels pointed to a narrower gap. So a place that symmetry doesn't fix is usually taken from those bands, and is only rough.", "Real 4f levels can lie within the gap, and absorb light below it.", "Coordinates of k are in the reciprocal axes of the conventional cell.", "The remaining notes are on the crystal's structure and ground state.", "Er is calculated as trivalent, with its 4f electrons held in the core, so their moment and levels are left out. Its PAW file is pslibrary's, regenerated with an added f projector that was set by agreement with VASP."], "caution": "The crystal's structure or ground state is in some doubt; see the notes after the results.", "structure": {"cell": {"a": 6.045, "b": 8.436, "c": 5.848}, "sites": [["La", "4c", 0.0491, 0.25, 0.4851], ["Er", "4a", 0, 0, 0], ["O", "4c", 0.4458, 0.25, 0.6242], ["O", "8d", 0.195, 0.566, 0.6932]], "relaxed_in": "r²SCAN", "starting_structure": "a measured one from the Crystallography Open Database"}, "values": {"band_gap_eV": 6.4, "gap_type": "direct", "valence_top_at": "near k = (0.13, 0.04, 0.3)", "conduction_bottom_at": "near k = (0.13, 0.04, 0.3)", "least_direct_gap_eV": 6.4}, "ground_state": {"method": "r²SCAN", "program": "our DFT code", "energy_above_hull_meV_per_atom": 4, "band_gap_eV": 5.0, "magnetic_order_without_4f_moments": "none"}, "notes_on_the_results": {"notes": ["The remaining notes are on the crystal's structure and ground state.", "Learned potentials relaxed some other structures of this formula and put them higher, and DFT didn't calculate them, so one may still be lower."], "on_the_method": {"known_error": "In our tests on 19 crystals other than halides to which it gave over 6 eV, HSE06 missed the measured gap, mostly an edge of absorption, by 0.65 eV on average, and was usually too narrow."}}, "run_times": {"this_property": ["Our DFT code, HSE06 single point with band energies (20 atoms, 24 k-points, bands at 6 k-points): 2.8 min on 16 vCPUs (AMD EPYC)."]}}